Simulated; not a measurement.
{"step": "cyclo[CCHCHCHCH]* → cyclo[CCCHCHCH]* + H*", "face": "Ir(100)", "about": "Part of a network of reactions for the thermal atomic layer deposition of Ir on itself. The slab was cut from the crystal at rev-vdW-DF2's lattice (a = 3.859 Å), and is 7.7 Å thick, with its lowest 60% of atoms held. In rev-vdW-DF2 its surface energy is 22% above that of the lowest face that was tried, (111). In rev-vdW-DF2's tests of this slab with Cl, CO and an adatom, a finer k-mesh than the energies' moved an energy of adsorption by up to 0.009 eV (0.5%), a wider cell (where the site was the same) by 0.02 eV (0.9%), and more held layers by 0.06 eV (3.3%), where the percentages are of those energies' mean size. This face is as it was cut. A real clean Ir(100) takes on a denser, nearly hexagonal top layer, which many adsorbates undo, and which wasn't calculated.", "method": "Plane-wave PAW DFT in our DFT code. rev-vdW-DF2 made the structures and vibrations, from starts that learned potentials proposed, and r²SCAN+rVV10, optB88-vdW and RPBE are single points on those structures. optB88-vdW is close kin to rev-vdW-DF2, so their agreement shows little, and RPBE has no dispersion, so it binds large fragments too weakly. A star marks what is adsorbed. Each fragment is alone in its cell on a clean face, where a film that grows is crowded and rough. Energies are electronic, with no zero-point energy unless they say so. The slab is Ir80, with its lowest 48 atoms held, in a cell of 1.19 nm² by 25 Å, with a dipole correction. Its k-mesh is 2×2 shifted for structures and 3×3 shifted for energies, which are extrapolated from a Gaussian smearing of 0.2 eV. Each energy had a search for lower electronic states. rev-vdW-DF2's also tested for a magnet, and the other methods have spin only where it found one. Wavenumbers are with the slab held still, so by the reduced mass the stretch of a bond to one of its atoms is too low, by up to about half where that atom is much the lighter. Reactants and products are each at their lowest found, and apart, from runs that aren't among those timed here. Atoms count as bonded within 1.22 times the sum of their covalent radii plus 0.1 Å, and hollows of different stacking aren't told apart.", "search": "The learned potential PET-MAD began 18 scans and 40 guesses with the bonds half made, and refined the lowest, which it also tried at 24 other places. Another learned potential climbed from 32 copies of the lowest tops. DFT tried 2 of the lowest paths, and a lower one may exist. Moves between sites and conformers are taken to be faster than the step. One calculator jumped between all these structures, which is the likely cause of any warning on its trajectory's energy.", "known_errors": ["Against 15 barriers of small molecules on Ru, Rh, Ir and NiAl, derived from measurements (three are those of functionals that match molecular beams, one of them RPBE), the mean absolute error was 0.41 eV (46% of the mean size) in rev-vdW-DF2, 0.50 (55%) in r²SCAN+rVV10, 0.35 (39%) in optB88-vdW and 0.16 (18%) in RPBE. On average rev-vdW-DF2 put the 7 from the gas 0.56 eV (77%) too low, the 5 splittings on the surface 0.29 eV (31%) too low and the 3 recombinations 0.28 eV (22%) too high. In rev-vdW-DF2, 29 differences between them of over 0.2 eV (0.87 on average) were 58% off, and 86% had the right sign. So rev-vdW-DF2 missed our pass mark (0.2 eV and 25%, with differences under 50% off and 85% right in sign). RPBE met it. Trends between faces are barely tested. No measured case had a halogen, a precursor or a large ligand, or was on Mo or a silicide.", "A random 162 steps were searched again on PET-MAD alone, about three times as hard and from another seed. In rev-vdW-DF2 its top was over 0.1 eV lower (about 14% of a typical barrier) in 24, and that much higher in 11. Only 10 of the lower ones were converged saddles that lead to the products, and those were at most 0.5 eV lower.", "As a test of the program alone, VASP made r²SCAN+rVV10 single points on the same structures for 1099 steps of smaller fragments without spin. Its barriers differed from our DFT code's by a mean 0.004 eV (0.6% of their mean size), and by at most 0.03."], "outcome": "The top is a saddle that was converged on DFT's forces, with a negative curvature along its mode. DFT relaxations from its two sides gave the structures before and after it. Those could stop at 0.05 eV/Å, so either may be a shelf and no true minimum.", "top_above_the_reactants_eV": {"rev-vdW-DF2": 0.54, "r²SCAN+rVV10": 0.5, "optB88-vdW": 0.6, "RPBE": 0.54, "range": "0.10 eV, 18% of their mean size (0.10 eV without RPBE)"}, "reaction_energy_eV": {"rev-vdW-DF2": -0.08, "r²SCAN+rVV10": -0.18, "optB88-vdW": -0.03, "RPBE": -0.08, "range": "0.15 eV, of values near zero (0.15 eV without RPBE)", "signs": "too near zero to tell"}, "rates": {"about": "By transition-state theory, at kT/h over the highest in free energy of the top and the two sides, with no tunnelling, diffusion or count of equivalent paths. Where two fragments meet, a constant is per site, and is to be multiplied by both coverages. The adsorbate's atoms vibrate harmonically on a rigid slab, with imaginary modes and those under 50 cm⁻¹ raised to that, which understates the entropy of what is loosely bound.", "°C": [200, 300, 400], "forward": {"rev-vdW-DF2_zero_point_change_to_the_top_eV": -0.13, "rev-vdW-DF2_prefactor_over_the_top_at_300_°C_per_s": "8.7e+12", "log10_rate_constant_per_s": {"rev-vdW-DF2": [8.5, 9.3, 9.9], "r²SCAN+rVV10": [8.9, 9.7, 10.2], "optB88-vdW": [7.8, 8.8, 9.4], "RPBE": [8.4, 9.3, 9.9], "range": [1.1, 0.9, 0.8], "range_without_RPBE": [1.1, 0.9, 0.8]}}, "backward": {"rev-vdW-DF2_zero_point_change_to_the_top_eV": -0.01, "rev-vdW-DF2_prefactor_over_the_top_at_300_°C_per_s": "8.5e+12", "log10_rate_constant_per_s": {"rev-vdW-DF2": [6.3, 7.5, 8.4], "r²SCAN+rVV10": [5.8, 7.1, 8.0], "optB88-vdW": [6.2, 7.4, 8.3], "RPBE": [6.3, 7.5, 8.4], "range": [0.5, 0.4, 0.4], "range_without_RPBE": [0.5, 0.4, 0.4]}}}, "in_rev-vdW-DF2": {"apart": {"cyclo[CCHCHCHCH]*": "C to 1 Ir (×5)", "cyclo[CCCHCHCH]*": "C to 2 Ir (×2); C to 1 Ir (×2)", "H*": "H to 2 Ir"}, "along_the_path": {"before": {"eV_against_the_top_on_the_structures_mesh": -0.42, "parting_C8–H9_Å": 1.1, "bonded": "C to 2 Ir (×2); C to 1 Ir (×3)"}, "top": {"eV_against_the_top_on_the_structures_mesh": 0.0, "parting_C8–H9_Å": 1.51, "bonded": "C to 2 Ir (×2); C to 1 Ir (×2); H to 1 Ir"}, "after": {"eV_against_the_top_on_the_structures_mesh": -0.56, "parting_C8–H9_Å": 2.82, "bonded": "C to 2 Ir (×2); C to 1 Ir (×2); H to 2 Ir"}}, "at_the_top": {"bonds_to_the_slab_Å": {"C1–Ir(s)": [2.0, 2.19], "C2–Ir(s)": [2.23], "C6–Ir(s)": [2.23], "C8–Ir(s)": [2.07, 2.16], "H9–Ir(s)": [1.66]}, "own_bonds_Å": {"C1–C2": 1.46, "C2–H3": 1.09, "C2–C4": 1.43, "C4–H5": 1.09, "C4–C6": 1.44, "C6–H7": 1.09, "C1–C8": 1.48, "C6–C8": 1.46}, "bader_charge_e": -0.34, "bader_charges_e": {"C1": -0.23, "C2": -0.09, "H3": 0.09, "C4": -0.02, "H5": 0.08, "C6": -0.08, "H7": 0.09, "C8": -0.22, "H9": 0.04}, "work_function_eV": {"clean": 5.81, "with_it": 4.99}, "d_band_centre_of_the_bonded_atoms_when_clean_eV": -2.02, "largest_move_of_a_slab_atom_Å": 0.22, "wavenumbers_cm-1": "792i 146 162 269 282 357 403 493 533 610 747 777 788 837 854 972 1028 1055 1078 1172 1239 1319 1337 1913 3104 3109 3123", "structure_Å": "C1 0.00 0.00 1.48; C2 0.47 1.12 2.29; H3 1.46 1.24 2.72; C4 -0.69 1.83 2.74; H5 -0.66 2.72 3.37; C6 -1.90 1.18 2.31; H7 -2.87 1.32 2.78; C8 -1.48 0.05 1.50; H9 -2.22 -1.22 1.81; Ir(s) 0.65 -1.29 0.10; Ir(s) 0.65 1.59 0.12; Ir(s) -2.15 1.59 0.13; Ir(s) -2.20 -1.35 0.16"}}, "run_times": ["a search for a fragment's poses with the learned potential PET-MAD (89 atoms): 932 s on 16 vCPUs (Intel Xeon).", "a search for a step's saddles with the learned potential PET-MAD (89 atoms): 614 s on 16 vCPUs (AMD EPYC).", "rev-vdW-DF2 search for a saddle and its ends in our DFT code, with the learned potential PET-MAD choosing the steps, 2 runs (89 atoms): 567 to 995 s each on 16 vCPUs (AMD EPYC, Intel Xeon).", "rev-vdW-DF2 relaxation of a slab in our DFT code (80 atoms): 58 s on 16 vCPUs (Intel Xeon).", "rev-vdW-DF2 single point on a slab in our DFT code, with a search for lower electronic states, 3 runs (80 to 89 atoms): 29 to 641 s each on 16 vCPUs (AMD EPYC).", "r²SCAN+rVV10 single point on a slab in our DFT code, with a search for lower electronic states, 2 runs (80 to 89 atoms): 193 to 215 s each on 16 vCPUs (AMD EPYC).", "optB88-vdW single point on a slab in our DFT code, with a search for lower electronic states, 2 runs (80 to 89 atoms): 49 to 146 s each on 16 vCPUs (AMD EPYC, Intel Xeon).", "RPBE single point on a slab in our DFT code, with a search for lower electronic states, 2 runs (80 to 89 atoms): 56 to 111 s each on 16 vCPUs (AMD EPYC, Intel Xeon).", "searches for saddles and their ends with a learned potential, and not DFT (89 atoms): 21 s on one shared H100.", "rev-vdW-DF2 force constants of an adsorbate by finite differences in our DFT code, 2 runs (89 atoms): 1,062 to 1,281 s each on 16 vCPUs (Intel Xeon)."]}